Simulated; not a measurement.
{"formula": "Cs2PtBr4", "space_group": "P4/mmm", "property": "band gap", "method": {"name": "HSE06, without phonons or spin–orbit coupling, but for the values that name the coupling", "program": "dft", "known_error": "In our tests on nine compounds of Pd, Pt or Ir without moments, none an oxide, fluoride or chloride, HSE06 missed the measured gap by 0.3 eV on average, either way."}, "notes": ["The change that spin–orbit coupling makes to the gap is from HSE06 made self-consistent with it."], "structure": {"cell": {"a": 7.59, "c": 4.9}, "sites": [["Cs", "2e", 0, 0.5, 0.5], ["Pt", "1a", 0, 0, 0], ["Br", "4j", 0.2286, 0.2286, 0]], "relaxed_in": "r²SCAN+rVV10", "starting_structure": "a calculated one, made by putting other elements into a structure from the Materials Project or the Crystallography Open Database and relaxing it with the learned potential PET-OMat"}, "values": {"band_gap_eV": 3.06, "gap_type": "direct", "valence_top_at": "M", "conduction_bottom_at": "M", "least_direct_gap_eV": 3.06, "band_gap_with_spin_orbit_eV": 2.74, "least_direct_gap_with_spin_orbit_eV": 2.74}, "ground_state": {"method": "r²SCAN+rVV10", "program": "dft", "energy_above_hull_meV_per_atom": 68, "band_gap_eV": 1.94, "band_gap_with_spin_orbit_eV": 1.62, "magnetic_order": "none"}, "run_times": {"this_property": ["HSE06 single point with band energies (7 atoms, 45 k-points, bands at 6 k-points): 10 s on 16 vCPUs (AMD EPYC).", "HSE06 single point (7 atoms, 16 k-points): 7 s on 16 vCPUs (Intel Xeon).", "HSE06+SOC single point (7 atoms, 16 k-points): 46 s on 16 vCPUs (Intel Xeon).", "Together these used 17 vCPU-minutes."]}}